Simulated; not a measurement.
{"formula": "Mg2C", "space_group": "Fm-3m", "property": "elastic stiffness", "method": {"name": "r²SCAN, from the stresses under strains of about 1% with the atoms relaxed, at 0 K", "program": "dft", "known_error": "In our tests of r²SCAN on semiconductors and insulators without moments, the bulk modulus was typically 6% from the measured one (167 crystals), and the shear modulus 4%, mostly too high (57)."}, "notes": ["The constants are the independent ones, in Voigt's notation.", "The first three moduli are a polycrystal's, as Hill's means of Reuss's and Voigt's bounds, and they give the sound speeds and the Debye temperature. The hydrostatic bulk modulus is a single crystal's, in the limit of zero pressure. The minimum conductivity is Cahill's estimate of what vibrations alone would carry in the same solid fully disordered, at high temperature, and isn't the crystal's.", "An elastically stable crystal can still have unstable vibrations.", "The remaining notes are on the crystal's structure and ground state.", "The gap in r²SCAN is typically 20 to 30% too narrow, by our tests."], "values": {"bulk_modulus_GPa": 98.5, "shear_modulus_GPa": 88.7, "young_modulus_GPa": 205, "poisson_ratio": 0.15, "elastically_stable": true, "elastic_constants_GPa": {"C11": 300, "C12": -2.5, "C44": 61.0}, "density_g_per_cm3": 2.53, "hydrostatic_bulk_modulus_GPa": 98.5, "bulk_modulus_bounds_GPa": [98.5, 98.5], "shear_modulus_bounds_GPa": [80.2, 97.2], "universal_anisotropy_index": 1.1, "bulk_over_shear_modulus": 1.11, "young_moduli_along_x_y_z_GPa": [300, 300, 300], "linear_compressibilities_along_x_y_z_per_TPa": [3.39, 3.39, 3.39], "longitudinal_sound_speed_km_per_s": 9.26, "transverse_sound_speed_km_per_s": 5.93, "mean_sound_speed_km_per_s": 6.51, "debye_temperature_K": 818, "minimum_lattice_thermal_conductivity_W_per_m_K": 2.1}, "measured": ["Measured: bulk modulus 87 GPa (cubic).", "Measured: density 2.503 g/cm³ (cubic)."], "structure": {"cell": {"a": 5.422}, "sites": [["Mg", "8c", 0.25, 0.25, 0.25], ["C", "4a", 0, 0, 0]], "relaxed_in": "r²SCAN", "starting_structure": "a calculated one from the Materials Cloud three-dimensional crystals database, as copied in the data set Massive Atomic Diversity"}, "ground_state": {"method": "r²SCAN", "program": "dft", "energy_above_hull_meV_per_atom": 161, "magnetic_order": "none"}, "run_times": {"this_property": ["r²SCAN relaxation in a fixed cell for the elastic constants, 2 runs (3 atoms, 432 k-points, 3 steps): 3 s each on 4 vCPUs (AMD EPYC)."]}}